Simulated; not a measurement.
{"step": "Ru(chd)(CO)2* → Ru(chd)(CO)* + CO*", "abbreviations": {"chd": "1,3-cyclohexadiene, C6H8"}, "face": "RuAl(100)", "about": "Part of a network of reactions for the thermal atomic layer deposition of RuAl on itself. The slab was cut from the crystal at rev-vdW-DF2's lattice (a = 2.993 Å), and is 8.8 Å thick, with its lowest 57% of atoms held and Al outermost. In rev-vdW-DF2 it had the lowest surface energy of 8 endings of 5 low-index faces that aren't polar, each in its smallest cell, at chemical potentials midway between those of the film's equilibria with its two neighbouring solids. In rev-vdW-DF2's tests of this slab with Cl, CO and an adatom, a finer k-mesh than the energies' moved an energy of adsorption by up to 0.02 eV (0.9%), a wider cell (where the site was the same) by 0.02 eV (0.9%), and more held layers by 0.02 eV (1.2%), where the percentages are of those energies' mean size.", "method": "Plane-wave PAW DFT in our DFT code. rev-vdW-DF2 made the structures and vibrations, from starts that learned potentials proposed, and r²SCAN+rVV10, optB88-vdW and RPBE are single points on those structures. optB88-vdW is close kin to rev-vdW-DF2, so their agreement shows little, and RPBE has no dispersion, so it binds large fragments too weakly. A star marks what is adsorbed. Each fragment is alone in its cell on a clean face, where a film that grows is crowded and rough. Energies are electronic, with no zero-point energy unless they say so. The slab is Al72Ru54, with its lowest 72 atoms held, in a cell of 1.61 nm² by 27.5 Å, with a dipole correction. Its k-mesh is 2×2 shifted for structures and 3×3 for energies, which are extrapolated from a Gaussian smearing of 0.2 eV. Each energy had a search for lower electronic states. rev-vdW-DF2's also tested for a magnet, and the other methods have spin only where it found one. Wavenumbers are with the slab held still, so by the reduced mass the stretch of a bond to one of its atoms is too low, by up to about half where that atom is much the lighter. Reactants and products are each at their lowest found, and apart, from runs that aren't among those timed here. Atoms count as bonded within 1.22 times the sum of their covalent radii plus 0.1 Å, and hollows of different stacking aren't told apart.", "search": "The learned potential PET-MAD began 18 scans and 40 guesses with the bonds half made, and refined the lowest, which it also tried at 24 other places. Another learned potential climbed from 32 copies of the lowest tops. DFT tried 3 of the lowest paths, and a lower one may exist. Moves between sites and conformers are taken to be faster than the step. One calculator jumped between all these structures, which is the likely cause of any warning on its trajectory's energy.", "known_errors": ["Against 15 barriers of small molecules on Ru, Rh, Ir and NiAl, derived from measurements (three are those of functionals that match molecular beams, one of them RPBE), the mean absolute error was 0.41 eV (46% of the mean size) in rev-vdW-DF2, 0.50 (55%) in r²SCAN+rVV10, 0.35 (39%) in optB88-vdW and 0.16 (18%) in RPBE. On average rev-vdW-DF2 put the 7 from the gas 0.56 eV (77%) too low, the 5 splittings on the surface 0.29 eV (31%) too low and the 3 recombinations 0.28 eV (22%) too high. In rev-vdW-DF2, 29 differences between them of over 0.2 eV (0.87 on average) were 58% off, and 86% had the right sign. So rev-vdW-DF2 missed our pass mark (0.2 eV and 25%, with differences under 50% off and 85% right in sign). RPBE met it. Trends between faces are barely tested. No measured case had a halogen, a precursor or a large ligand, or was on Mo or a silicide.", "In all 26 whole reactions that were checked against tabulated enthalpies (of metal halides, carbonyls and RuO₄), all four methods put the way from the gaseous precursor to the film too far uphill, by a mean 1.6 to 1.9 eV a molecule (47% to 57% of the mean size). Their spread doesn't show this error, and how it's shared among the steps is unknown.", "A random 162 steps were searched again on PET-MAD alone, about three times as hard and from another seed. In rev-vdW-DF2 its top was over 0.1 eV lower (about 14% of a typical barrier) in 24, and that much higher in 11. Only 10 of the lower ones were converged saddles that lead to the products, and those were at most 0.5 eV lower.", "As a test of the program alone, VASP made r²SCAN+rVV10 single points on the same structures for 1099 steps of smaller fragments without spin. Its barriers differed from our DFT code's by a mean 0.004 eV (0.6% of their mean size), and by at most 0.03."], "outcome": "The top is a saddle that was converged on DFT's forces, with a negative curvature along its mode. DFT relaxations from its two sides gave the structures before and after it. Those could stop at 0.05 eV/Å, so either may be a shelf and no true minimum.", "top_above_the_reactants_eV": {"rev-vdW-DF2": 1.56, "r²SCAN+rVV10": 1.8, "optB88-vdW": 1.49, "RPBE": 1.58, "range": "0.31 eV, 19% of their mean size (0.31 eV without RPBE)"}, "reaction_energy_eV": {"rev-vdW-DF2": 0.47, "r²SCAN+rVV10": 0.51, "optB88-vdW": 0.48, "RPBE": 0.36, "range": "0.15 eV, 33% of their mean size (0.04 eV without RPBE)", "signs": "agree"}, "rates": {"about": "By transition-state theory, at kT/h over the highest in free energy of the top and the two sides, with no tunnelling, diffusion or count of equivalent paths. Where two fragments meet, a constant is per site, and is to be multiplied by both coverages. The adsorbate's atoms vibrate harmonically on a rigid slab, with imaginary modes and those under 50 cm⁻¹ raised to that, which understates the entropy of what is loosely bound.", "°C": [200, 300, 400], "forward": {"rev-vdW-DF2_zero_point_change_to_the_top_eV": -0.07, "rev-vdW-DF2_prefactor_over_the_top_at_300_°C_per_s": "3.1e+12", "log10_rate_constant_per_s": {"rev-vdW-DF2": [-3.4, -0.6, 1.4], "r²SCAN+rVV10": [-6.0, -2.7, -0.4], "optB88-vdW": [-2.6, 0.0, 1.9], "RPBE": [-3.6, -0.8, 1.2], "range": [3.4, 2.7, 2.3], "range_without_RPBE": [3.4, 2.7, 2.3]}}, "backward": {"rev-vdW-DF2_zero_point_change_to_the_top_eV": -0.03, "rev-vdW-DF2_prefactor_over_the_top_at_300_°C_per_s": "1.7e+12", "log10_rate_constant_per_s": {"rev-vdW-DF2": [0.9, 2.9, 4.3], "r²SCAN+rVV10": [-1.2, 1.2, 2.8], "optB88-vdW": [1.8, 3.6, 4.9], "RPBE": [-0.4, 1.8, 3.4], "range": [3.0, 2.4, 2.1], "range_without_RPBE": [3.0, 2.4, 2.1]}}}, "in_rev-vdW-DF2": {"apart": {"Ru(chd)(CO)2*": "Ru to 4 Al and 1 Ru; C to 1 Al", "Ru(chd)(CO)*": "Ru to 4 Al and 1 Ru", "CO*": "C to 1 Al"}, "along_the_path": {"before": {"eV_against_the_top_on_the_structures_mesh": -1.28, "parting_Ru1–C16_Å": 1.87, "bonded": "Ru to 4 Al and 1 Ru; C to 1 Al"}, "top": {"eV_against_the_top_on_the_structures_mesh": 0.0, "parting_Ru1–C16_Å": 3.11, "bonded": "Ru to 4 Al and 1 Ru; C to 1 Al (×3); C to 2 Al"}, "after": {"eV_against_the_top_on_the_structures_mesh": -0.63, "parting_Ru1–C16_Å": 4.37, "bonded": "Ru to 4 Al and 1 Ru; C to 1 Al (×4)"}}, "at_the_top": {"bonds_to_the_slab_Å": {"Ru1–Al(s)": [2.53, 2.57, 2.71, 2.71], "Ru1–Ru(s)": [2.98], "C4–Al(s)": [2.26], "C6–Al(s)": [2.1], "C16–Al(s)": [2.22, 2.41], "C18–Al(s)": [2.52]}, "own_bonds_Å": {"Ru1–C2": 2.14, "Ru1–C4": 2.48, "C2–C4": 1.45, "C4–C6": 1.55, "C6–C8": 1.54, "C8–C11": 1.53, "Ru1–C14": 2.27, "C2–C14": 1.42, "C11–C14": 1.53, "C16–O17": 1.17, "Ru1–C18": 1.86, "C18–O19": 1.18}, "bader_charge_e": -2.85, "bader_charges_e": {"Ru1": -0.55, "C2": -0.1, "C4": -0.42, "C6": -0.55, "C8": 0.05, "C11": 0.05, "C14": -0.09, "C16": 0.46, "O17": -1.11, "C18": 0.62, "O19": -1.14}, "work_function_eV": {"clean": 3.39, "with_it": 3.95}, "d_band_centre_of_the_bonded_atoms_when_clean_eV": -1.23, "largest_move_of_a_slab_atom_Å": 0.34, "wavenumbers_cm-1": "102i 46 55 75 94 106 121 138 146 155 186 210 229 236 284 319 337 436 444 479 498 521 532 594 692 753 791 824 875 903 925 937 993 1028 1058 1075 1119 1150 1162 1244 1265 1291 1310 1351 1395 1428 1436 1796 1847 2831 2860 2884 2920 2922 2943 3055 3071", "structure_Å": "Ru1 0.00 0.00 1.68; C2 -0.13 -1.40 3.30; H3 -1.05 -1.22 3.86; C4 -0.06 -2.41 2.27; H5 -1.02 -2.93 2.13; C6 1.15 -3.38 2.22; H7 0.74 -4.35 2.54; C8 2.19 -2.95 3.27; H9 3.17 -3.44 3.09; H10 1.86 -3.27 4.27; C11 2.40 -1.43 3.34; H12 3.08 -1.18 4.17; H13 2.92 -1.08 2.42; C14 1.07 -0.70 3.56; H15 1.07 0.08 4.32; C16 2.78 1.37 1.92; O17 2.92 1.76 3.01; C18 -0.54 1.57 2.52; O19 -0.92 2.47 3.19; Ru(s) -0.18 0.16 -1.29; Al(s) -0.16 2.19 0.11; Al(s) 1.99 0.29 0.14; Al(s) -2.23 0.15 0.14; Al(s) -0.23 -1.97 0.05; Al(s) 1.82 -3.90 0.30; Al(s) 3.97 2.26 0.03"}}, "notes": ["Whatever has over nine atoms other than H is in a wider cell than the rest. Each energy is taken against its own cell's clean slab."], "run_times": ["a search for a fragment's poses with the learned potential PET-MAD (145 atoms): 1,188 s on 16 vCPUs (AMD EPYC).", "a search for a step's saddles with the learned potential PET-MAD (145 atoms): 2,986 s on 16 vCPUs (AMD EPYC).", "rev-vdW-DF2 search for a saddle and its ends in our DFT code, with the learned potential PET-MAD choosing the steps, 2 runs (145 atoms): 1,750 to 1,805 s each on 16 vCPUs (AMD EPYC).", "rev-vdW-DF2 relaxation of a slab in our DFT code (126 atoms): 84 s on 16 vCPUs (AMD EPYC).", "rev-vdW-DF2 single point on a slab in our DFT code, with a search for lower electronic states, 3 runs (126 to 145 atoms): 52 to 442 s each on 16 vCPUs (AMD EPYC).", "r²SCAN+rVV10 single point on a slab in our DFT code, with a search for lower electronic states, 2 runs (126 to 145 atoms): 325 to 333 s each on 16 vCPUs (AMD EPYC).", "optB88-vdW single point on a slab in our DFT code, with a search for lower electronic states, 2 runs (126 to 145 atoms): 91 to 122 s each on 16 vCPUs (AMD EPYC).", "RPBE single point on a slab in our DFT code, with a search for lower electronic states, 2 runs (126 to 145 atoms): 63 to 87 s each on 16 vCPUs (AMD EPYC).", "searches for saddles and their ends with a learned potential, and not DFT (145 atoms): 56 s on one shared H100.", "rev-vdW-DF2 force constants of an adsorbate by finite differences in our DFT code, 4 runs (145 atoms): 902 to 1,282 s each on 16 vCPUs (AMD EPYC)."]}